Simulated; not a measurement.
{"formula": "Rb3Lu(PO4)2", "space_group": "P-3m1", "property": "Bader charges", "method": {"name": "r²SCAN, with Bader's analysis of the density", "program": "our DFT code", "known_error": "In our tests on over 100 crystals, our DFT code's and VASP's mean charges of an element differed by 0.01 e in the median, and by about 0.3 e at most, in perchlorates, where our DFT code's match a calculation with all the electrons."}, "notes": ["A Bader charge is not an oxidation state: in a salt it's usually smaller, and in an alloy it also counts how the atoms share the space.", "Our own script averages the atoms' charges, and gives any maximum of the density on a bond between two like atoms of a non-metal or metalloid to those atoms.", "The remaining notes are on the crystal's structure and ground state.", "The gap in r²SCAN is typically 20 to 30% too narrow, by our tests."], "values": {"mean_charges_e": {"Rb": 0.88, "Lu": 2.31, "P": 3.86, "O": -1.58}, "mean_basin_volumes_Å3": {"Rb": 24.7, "Lu": 11.8, "P": 2.7, "O": 16.5}}, "structure": {"cell": {"a": 5.644, "c": 8.08}, "sites": [["Rb", "1a", 0, 0, 0], ["Rb", "2d", "1/3", "2/3", 0.2467], ["Lu", "1b", 0, 0, 0.5], ["P", "2d", "1/3", "2/3", 0.7221], ["O", "2d", "1/3", "2/3", 0.9097], ["O", "6i", 0.1841, 0.8159, 0.6563]], "relaxed_in": "r²SCAN", "starting_structure": "a calculated one from the Materials Project"}, "ground_state": {"method": "r²SCAN", "program": "our DFT code", "energy_above_hull_meV_per_atom": 0, "magnetic_order": "none"}, "run_times": {"this_property": ["Our DFT code, r²SCAN single point with Bader charges (14 atoms, 240 k-points): 17 s on 4 vCPUs (AMD EPYC)."]}}